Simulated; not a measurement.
{"molecule": "YH2(NH2)", "what": "How amidodihydridoyttrium ionises, takes up an electron and breaks into ions, in the gas", "formula": "H4NY", "ligands": {"NH2": "amido"}, "about": "Each species is calculated as one molecule in vacuum, in its lowest form found. Molecules are chosen to fill series, and some have never been made.", "series": ["The ions of MH2(NH2), in the gas", "The ions of Y(NH2)X2, in the gas", "The ions of YH2X, in the gas", "The ions of YH₃₋ₙ(NH2)ₙ, in the gas", "Ions by the loss of H from MH2(NH2), in the gas", "Ions by the loss of X from Y(NH2)X2, in the gas", "Ions by the loss of H from YH2X, in the gas", "Ions by the loss of NH2 from MH2(NH2), in the gas", "Ions by the loss of NH2 from Y(NH2)X2, in the gas", "Ions by the loss of X from YH2X, in the gas"], "method": {"program": "PySCF 2.15.1, with density fitting. Our own code converges most of its orbitals, by direct minimisation, moves the atoms, and does some of its sums in a faster order.", "structures": "Relaxed in ωB97X-D3(BJ) and def2-TZVP (def2-SVP on C and H past 12 atoms), with core potentials beyond Kr, and with diffuse s and p functions for an anion. Differences of its forces gave the harmonic vibrations. Hirshfeld's charges and spins rest on spherical, spin-restricted Hartree–Fock atoms in their ground configurations, with fractional fillings.", "search": "A neutral's shapes, conformers and spins were searched with the learned potential OrbMol-v2, and then with DFT. Each ion was relaxed in its likely spins, first in def2-SVP, from the neutral's structure, from forms that the potential proposed and, with up to 8 atoms, from stretched and bent ones. It's the lowest form that any start reached, even if its bonds changed. Other isomers weren't searched for, and may lie lower.", "energies": "Differences of single points on those structures, with all electrons and scalar relativity (X2C), in x2c-TZVPPall with diffuse s, p and d functions (on H, x2c-TZVPall with a diffuse s). Each electronic state is the lowest found in ωB97X-D3(BJ), and the other methods start from it. Open shells are unrestricted, and so is a singlet where that was found to lower it. The main method is ωB97M-V, whose VV10 term is added after convergence, and B2GP-PLYP is a double hybrid. Each species has the spin that is lowest in ωB97M-V, unless all three other functionals put another lower. PBE0, and r²SCAN more so, tend to spread a hole or an extra electron too widely, which makes such ions too stable. An anion counts only if it holds its electron, in ωB97M-V and at its own structure, since the energy of one that doesn't depends on the basis.", "CCSD(T)": "On BHandHLYP's determinant of the same state, in x2c-QZVPPall with diffuse s to f functions (on H, x2c-TZVPPall with diffuse s and p). The empty orbitals are cut to the natural ones with fillings over about 10⁻⁴, and MP2 adds the rest. The valence is correlated, with the outer core of groups 1 to 12 and the filled d shell of groups 13 and 14. It isn't extrapolated to a complete basis.", "shared_terms": "Every method's value includes the same spin–orbit shift, from two-component X2C with Boettger's screening, in a split-valence basis, with 30% exact and 70% non-collinear Slater exchange, whose spin part is scaled where a transition metal's spin would otherwise change. In tests that scaling itself lowered a state by up to 0.14 eV (2% of an ionisation energy), and which states had it isn't recorded. The shift can also miss much of a degenerate level's lowering, which matters most in small radicals of heavy metals. Adiabatic values and thresholds are for 0 K, with the same unscaled zero-point energies. Vertical ones have none. An affinity is positive where the anion lies below the neutral.", "neutrals_whose_search_was_refined_in_PBE0-D3(BJ)_in_dft": ["YH2(NH2)", "YH2", "NH2"]}, "checks_against_measurements": ["On 24 measured vertical ionisation energies of transition metals' compounds (d⁰ and d¹⁰ halides and oxides, metallocenes and two carbonyls), ωB97M-V is off by a mean of 0.22 eV (2.3%), which passes the limit of 5% that was set beforehand, as do its trends. It had no case like this one, so this counts as unchecked.", "On 23 measured adiabatic ionisation energies of transition metals' compounds (small oxides, carbonyls, Cp compounds and three monofluorides), ωB97M-V is off by a mean of 0.22 eV (2.9%), which passes the limit of 5% that was set beforehand, as do its trends. It had no case like this one, so this counts as unchecked.", "On 36 measured adiabatic electron affinities of transition metals' compounds (mostly oxides and carbonyls, with only two halides), ωB97M-V is off by a mean of 0.20 eV (9.8%), which passes the limit of 12% that was set beforehand, as do its trends. It had no case like this one, so this counts as unchecked.", "On 14 measured vertical detachment energies (two thirds of them of metal halides' closed-shell anions), ωB97M-V is off by a mean of 0.13 eV (2.7%), but that is too few to judge. It gave no value for 1 more. Its mean signed error is -2.0%, and its largest is 0.22 eV. Its differences between related molecules are 17% off, and 5 of the 5 that are clearly not zero have the right sign. The other methods' mean errors are PBE0-D3(BJ) 11.1% on 14, r²SCAN-D4 15.0% on 14, B2GP-PLYP-D3(BJ) 5.4% on 14, CCSD(T) 1.2% on 14.", "On 16 measured thresholds of dissociative ionisation (of halomethanes, three hydrides and three carbonyls), ωB97M-V is off by a mean of 0.25 eV (2.1%), which passes the limit of 3% that was set beforehand, as do its trends. It had no case like this one, so this counts as unchecked.", "Vertical affinities and the other thresholds have no check of their own."], "check_of_the_search": "120 of these molecules, of up to 25 atoms, were drawn at random and calculated again from other starts, with twice the search. Of 63 main-group ones, 59 kept their ionisation energies and adiabatic affinity within 0.05 eV (about 0.5% of an ionisation energy), and in 1 a value changed by over 0.2 eV or only one search found the ion. Of 57 with a transition metal, 54 kept their ionisation energies and adiabatic affinity within 0.05 eV (about 0.5% of an ionisation energy), and in none a value changed by over 0.2 eV or only one search found the ion.", "check_in_a_second_code": "Psi4 1.11 repeated ωB97M-V's single points for 56 small molecules drawn at random, from its own first guess and with no search for the electronic state. Of 99 adiabatic ionisation energies and affinities, 88 agree within 0.02 eV (about 0.2% of an ionisation energy, or 1% of an affinity), and 9 differ by over 0.1 eV. In 8 of those Psi4's total energies are the higher, as they would be if it stopped in a higher state. The median difference is 0.3 meV. ", "doubts": ["Some of these results are doubtful; see the notes after them."], "ionisation": {"vertical_ionisation_energy": {"eV": {"ωB97M-V": 9.14, "PBE0-D3(BJ)": 8.78, "r²SCAN-D4": 8.57, "B2GP-PLYP-D3(BJ)": 8.96, "CCSD(T)": 9.13}, "agreement": "They agree on its sign, and span 0.57 eV (6% of ωB97M-V's).", "of_which_eV": {"spin–orbit": 0.0}}, "adiabatic_ionisation_energy": {"the_ion_is": "rearranged", "eV": {"ωB97M-V": 6.93, "PBE0-D3(BJ)": 6.74, "r²SCAN-D4": 6.77, "B2GP-PLYP-D3(BJ)": 6.82, "CCSD(T)": 6.96}, "agreement": "They agree on its sign, and span 0.22 eV (3% of ωB97M-V's).", "of_which_eV": {"zero-point": 0.25, "spin–orbit": 0.0}}, "the_ion's_relaxation_from_the_neutral's_structure_in_ωB97M-V_eV": -2.46, "the_orbital_that_is_emptied_in_ωB97M-V": {"percent_on": {"H 1s": 79, "Y 4d": 14, "beyond the free atoms' filled and partly filled shells": 6}, "rms_radius_Å": 2.0, "without_that_electron_it_is_a": "doublet"}, "notes": ["YH2(NH2)⁺ has 1 new N–H contact at a bonding distance (1.02 Å).", "A spectrum is unlikely to show the adiabatic value, since that form is so unlike the neutral, and a barrier may lie between them.", "In the search's def2-SVP, the lowest form with the neutral's bonds is a doublet 2.1 eV higher, which may not be a minimum."]}, "attachment": {"vertical_electron_affinity": {"eV": {"ωB97M-V": 0.2, "PBE0-D3(BJ)": 0.4, "r²SCAN-D4": 0.48, "B2GP-PLYP-D3(BJ)": 0.29, "CCSD(T)": 0.3}, "agreement": "They agree on its sign, and span 0.28 eV (140% of ωB97M-V's).", "of_which_eV": {"spin–orbit": 0.0}}, "adiabatic_electron_affinity": {"eV": {"ωB97M-V": 0.47, "PBE0-D3(BJ)": 0.65, "r²SCAN-D4": 0.69, "B2GP-PLYP-D3(BJ)": 0.59, "CCSD(T)": 0.65}, "agreement": "They agree on its sign, and span 0.22 eV (47% of ωB97M-V's).", "of_which_eV": {"zero-point": 0.05, "spin–orbit": 0.0}}, "anion's_vertical_detachment_energy": {"eV": {"ωB97M-V": 0.62, "PBE0-D3(BJ)": 0.78, "r²SCAN-D4": 0.79, "B2GP-PLYP-D3(BJ)": 0.73, "CCSD(T)": 0.8}, "agreement": "They agree on its sign, and span 0.18 eV (29% of ωB97M-V's).", "of_which_eV": {"spin–orbit": 0.0}}, "the_ion's_relaxation_from_the_neutral's_structure_in_ωB97M-V_eV": -0.22, "the_extra_electron's_orbital_in_the_relaxed_anion_in_ωB97M-V": {"percent_on": {"Y 5s": 32, "Y 4d": 22, "H 1s": 5, "beyond the free atoms' filled and partly filled shells": 39}, "rms_radius_Å": 2.7, "without_that_electron_it_is_a": "singlet"}}, "breaking": {"a_threshold_is": "The least energy that an electron has to bring, for two parts at rest in their lowest forms. An ion can appear later than that, since no barrier or rate of breaking is calculated, and attachment happens only at the molecule's resonances, which aren't calculated either. A negative threshold means that the step gives out energy. To break a bond into neutrals or an ion pair, an electron usually has to excite the molecule first, which can take several eV more than the energy given. Only the breaks that are listed were calculated, and another, such as one within a ligand or the loss of H2 or HX, may need less.", "breaks": [{"parts": [{"species": "YH(NH2)", "name": "amidohydridoyttrium", "spins": {"YH(NH2)": "doublet", "YH(NH2)⁺": "singlet", "YH(NH2)⁻": "singlet"}, "in_ωB97M-V_eV": {"adiabatic ionisation energy": 5.7, "adiabatic electron affinity": 0.76}}, {"species": "H", "name": "hydrogen atom", "spins": {"H": "doublet", "H⁺": "singlet", "H⁻": "singlet"}, "in_ωB97M-V_eV": {"adiabatic ionisation energy": 13.45, "adiabatic electron affinity": 0.76}}], "thresholds": [{"bond dissociation energy at 0 K": "YH2(NH2) → YH(NH2) + H", "eV": {"ωB97M-V": 3.15, "PBE0-D3(BJ)": 2.91, "r²SCAN-D4": 2.97, "B2GP-PLYP-D3(BJ)": 2.96, "CCSD(T)": 3.08}, "agreement": "They agree on its sign, and span 0.24 eV (8% of ωB97M-V's).", "of_which_eV": {"zero-point": -0.14, "spin–orbit": 0.0}}, {"dissociative ionisation": "e⁻ + YH2(NH2) → YH(NH2)⁺ + H + 2 e⁻", "eV": {"ωB97M-V": 8.86, "PBE0-D3(BJ)": 8.67, "r²SCAN-D4": 8.7, "B2GP-PLYP-D3(BJ)": 8.74, "CCSD(T)": 8.88}, "agreement": "They agree on its sign, and span 0.21 eV (2% of ωB97M-V's).", "of_which_eV": {"zero-point": -0.11, "spin–orbit": 0.0}, "dissociation_energy_of_YH2(NH2)⁺_into_these_in_ωB97M-V_eV": 1.92}, {"dissociative ionisation": "e⁻ + YH2(NH2) → YH(NH2) + H⁺ + 2 e⁻", "eV": {"ωB97M-V": 16.6, "PBE0-D3(BJ)": 16.54, "r²SCAN-D4": 16.58, "B2GP-PLYP-D3(BJ)": 16.54, "CCSD(T)": 16.68}, "agreement": "They agree on its sign, and span 0.14 eV (1% of ωB97M-V's).", "of_which_eV": {"zero-point": -0.14, "spin–orbit": 0.0}, "dissociation_energy_of_YH2(NH2)⁺_into_these_in_ωB97M-V_eV": 9.67}, {"dissociative attachment": "e⁻ + YH2(NH2) → YH(NH2)⁻ + H", "eV": {"ωB97M-V": 2.39, "PBE0-D3(BJ)": 2.21, "r²SCAN-D4": 2.35, "B2GP-PLYP-D3(BJ)": 2.2, "CCSD(T)": 2.1}, "agreement": "They agree on its sign, and span 0.29 eV (12% of ωB97M-V's).", "of_which_eV": {"zero-point": -0.18, "spin–orbit": 0.0}, "dissociation_energy_of_YH2(NH2)⁻_into_these_in_ωB97M-V_eV": 2.85}, {"dissociative attachment": "e⁻ + YH2(NH2) → YH(NH2) + H⁻", "eV": {"ωB97M-V": 2.39, "PBE0-D3(BJ)": 2.32, "r²SCAN-D4": 2.29, "B2GP-PLYP-D3(BJ)": 2.45, "CCSD(T)": 2.36}, "agreement": "They agree on its sign, and span 0.16 eV (7% of ωB97M-V's).", "of_which_eV": {"zero-point": -0.14, "spin–orbit": 0.0}, "dissociation_energy_of_YH2(NH2)⁻_into_these_in_ωB97M-V_eV": 2.85}, {"ion pair": "e⁻ + YH2(NH2) → YH(NH2)⁺ + H⁻ + e⁻", "eV": {"ωB97M-V": 8.09, "PBE0-D3(BJ)": 8.09, "r²SCAN-D4": 8.02, "B2GP-PLYP-D3(BJ)": 8.23, "CCSD(T)": 8.16}, "agreement": "They agree on its sign, and span 0.21 eV (3% of ωB97M-V's).", "of_which_eV": {"zero-point": -0.11, "spin–orbit": 0.0}}]}, {"parts": [{"species": "YH2", "name": "yttrium dihydride", "spins": {"YH2": "doublet", "YH2⁺": "singlet", "YH2⁻": "singlet"}, "in_ωB97M-V_eV": {"adiabatic ionisation energy": 6.14, "adiabatic electron affinity": 0.82}}, {"species": "NH2", "name": "amino radical", "spins": {"NH2": "doublet", "NH2⁺": "triplet", "NH2⁻": "singlet"}, "in_ωB97M-V_eV": {"adiabatic ionisation energy": 11.11, "adiabatic electron affinity": 0.67}}], "thresholds": [{"bond dissociation energy at 0 K": "YH2(NH2) → YH2 + NH2", "eV": {"ωB97M-V": 4.42, "PBE0-D3(BJ)": 4.23, "r²SCAN-D4": 4.18, "B2GP-PLYP-D3(BJ)": 4.35, "CCSD(T)": 4.42}, "agreement": "They agree on its sign, and span 0.24 eV (5% of ωB97M-V's).", "of_which_eV": {"zero-point": -0.16, "spin–orbit": 0.0}}, {"dissociative ionisation": "e⁻ + YH2(NH2) → YH2⁺ + NH2 + 2 e⁻", "eV": {"ωB97M-V": 10.56, "PBE0-D3(BJ)": 10.45, "r²SCAN-D4": 10.4, "B2GP-PLYP-D3(BJ)": 10.55, "CCSD(T)": 10.61}, "agreement": "They agree on its sign, and span 0.21 eV (2% of ωB97M-V's).", "of_which_eV": {"zero-point": -0.13, "spin–orbit": 0.0}, "dissociation_energy_of_YH2(NH2)⁺_into_these_in_ωB97M-V_eV": 3.62}, {"dissociative ionisation": "e⁻ + YH2(NH2) → YH2 + NH2⁺ + 2 e⁻", "eV": {"ωB97M-V": 15.52, "PBE0-D3(BJ)": 15.33, "r²SCAN-D4": 15.26, "B2GP-PLYP-D3(BJ)": 15.43, "CCSD(T)": 15.54}, "agreement": "They agree on its sign, and span 0.28 eV (2% of ωB97M-V's).", "of_which_eV": {"zero-point": -0.22, "spin–orbit": 0.0}, "dissociation_energy_of_YH2(NH2)⁺_into_these_in_ωB97M-V_eV": 8.59}, {"dissociative attachment": "e⁻ + YH2(NH2) → YH2⁻ + NH2", "eV": {"ωB97M-V": 3.6, "PBE0-D3(BJ)": 3.47, "r²SCAN-D4": 3.3, "B2GP-PLYP-D3(BJ)": 3.53, "CCSD(T)": 3.37}, "agreement": "They agree on its sign, and span 0.30 eV (8% of ωB97M-V's).", "of_which_eV": {"zero-point": -0.2, "spin–orbit": 0.0}, "dissociation_energy_of_YH2(NH2)⁻_into_these_in_ωB97M-V_eV": 4.06}, {"dissociative attachment": "e⁻ + YH2(NH2) → YH2 + NH2⁻", "eV": {"ωB97M-V": 3.74, "PBE0-D3(BJ)": 3.69, "r²SCAN-D4": 3.65, "B2GP-PLYP-D3(BJ)": 3.71, "CCSD(T)": 3.7}, "agreement": "They agree on its sign, and span 0.09 eV (2% of ωB97M-V's).", "of_which_eV": {"zero-point": -0.17, "spin–orbit": 0.0}, "dissociation_energy_of_YH2(NH2)⁻_into_these_in_ωB97M-V_eV": 4.21}, {"ion pair": "e⁻ + YH2(NH2) → YH2⁺ + NH2⁻ + e⁻", "eV": {"ωB97M-V": 9.89, "PBE0-D3(BJ)": 9.91, "r²SCAN-D4": 9.87, "B2GP-PLYP-D3(BJ)": 9.91, "CCSD(T)": 9.89}, "agreement": "They agree on its sign, and span 0.04 eV (0% of ωB97M-V's).", "of_which_eV": {"zero-point": -0.14, "spin–orbit": 0.0}}]}], "notes": ["In ωB97M-V the lowest dissociative ionisation here is e⁻ + YH2(NH2) → YH(NH2)⁺ + H + 2 e⁻, at 8.86 eV. It's the lowest in the other methods too.", "In ωB97M-V the lowest dissociative attachment here is e⁻ + YH2(NH2) → YH(NH2)⁻ + H, at 2.39 eV. Another is lower in r²SCAN-D4."]}, "structures": [{"species": "YH2(NH2)", "spin": "singlet", "in_ωB97X-D3(BJ)": {"parts": [{"part": "Y", "count": 1, "Hirshfeld_charge_e": 0.82}, {"part": "H", "count": 2, "distances_Å": {"Y–H": 2.014}, "Hirshfeld_charge_e": -0.28}, {"part": "NH2", "count": 1, "distances_Å": {"Y–N": 2.119}, "Hirshfeld_charge_e": -0.26}], "angles_degrees": {"H–Y–H": [122], "H–Y–N": [119]}, "zero_point_energy_eV": 0.897, "harmonic_wavenumbers_cm⁻¹": "144 249 345 466 504 553 623 1412 1465 1559 3535 3616", "atoms_Å": "Y 0.000 0.000 0.000; H 0.298 -1.860 -0.712; H 1.337 1.483 -0.257; N -1.787 0.411 1.062; H -2.059 1.299 1.470; H -2.536 -0.242 1.264"}}, {"species": "YH2(NH2)⁺", "spin": "doublet", "⟨S²⟩_in_ωB97M-V": 0.75, "starts_relaxed": {"by the learned potential": 22, "by DFT": 9}, "in_ωB97X-D3(BJ)": {"parts": [{"part": "Y", "count": 1, "Hirshfeld_charge_e": 0.88, "Hirshfeld_spin": 0.96}, {"part": "H", "count": 1, "distances_Å": {"Y–H": 1.908}, "Hirshfeld_charge_e": -0.21, "Hirshfeld_spin": 0.01}, {"part": "H", "count": 1, "distances_Å": {"Y–H": 3.001}, "Hirshfeld_charge_e": 0.18, "Hirshfeld_spin": 0.0}, {"part": "NH2", "count": 1, "distances_Å": {"Y–N": 2.402}, "Hirshfeld_charge_e": 0.16, "Hirshfeld_spin": 0.02}], "angles_degrees": {"H–Y–H": [101], "H–Y–N": [18, 93]}, "zero_point_energy_eV": 1.148, "harmonic_wavenumbers_cm⁻¹": "76 204 362 522 577 1318 1614 1652 1659 3447 3533 3550", "atoms_Å": "Y 0.000 0.000 0.000; H -0.106 -1.834 0.516; H -0.315 1.379 2.646; N -0.912 0.773 2.084; H -1.819 1.237 2.028; H -1.064 -0.070 2.643"}}, {"species": "YH2(NH2)⁻", "spin": "doublet", "⟨S²⟩_in_ωB97M-V": 0.75, "starts_relaxed": {"by the learned potential": 22, "by DFT": 7}, "in_ωB97X-D3(BJ)": {"parts": [{"part": "Y", "count": 1, "Hirshfeld_charge_e": -0.03, "Hirshfeld_spin": 0.95}, {"part": "H", "count": 2, "distances_Å": {"Y–H": 2.061}, "Hirshfeld_charge_e": -0.31, "Hirshfeld_spin": 0.01}, {"part": "NH2", "count": 1, "distances_Å": {"Y–N": 2.165}, "Hirshfeld_charge_e": -0.35, "Hirshfeld_spin": 0.02}], "angles_degrees": {"H–Y–H": [111], "H–Y–N": [108]}, "zero_point_energy_eV": 0.849, "harmonic_wavenumbers_cm⁻¹": "88 268 321 397 415 452 522 1242 1284 1543 3535 3621", "atoms_Å": "Y 0.000 0.000 0.000; H -0.054 -1.659 -1.223; H 0.712 1.652 -1.008; N -2.029 0.433 0.618; H -2.404 1.347 0.844; H -2.772 -0.240 0.766"}}], "notes_on_the_results": {"doubts": ["In the reference determinant of CCSD(T), YH2⁻ is a mixture of spins (⟨S²⟩ is 0.41, against 0.00 for a pure singlet), which makes CCSD(T) less sure."]}, "run_times": ["ωB97X-D3(BJ) relaxations of a neutral species, with its vibrations, and its single points in four functionals and with spin–orbit coupling, and its ions at that structure, its Hartree–Fock orbitals and its dipole in small fields, in PySCF, 5 runs (1 to 6 atoms): 6 to 345 s each on 4 vCPUs (AMD EPYC).", "CCSD(T) in a quadruple-zeta basis, in PySCF, 15 runs (1 to 6 atoms): 4 to 246 s each on 4 vCPUs (AMD EPYC, Intel Xeon).", "search over the ions' shapes, conformers and spins, with the learned potential OrbMol-v2, 4 runs (3 to 6 atoms): 16 to 28 s each on 4 vCPUs (AMD EPYC, Intel Xeon).", "ωB97X-D3(BJ) relaxations of a cation, with its vibrations, and its single points in four functionals and with spin–orbit coupling, in PySCF, 5 runs (1 to 6 atoms): 4 to 241 s each on 4 vCPUs (AMD EPYC, Intel Xeon).", "ωB97X-D3(BJ) relaxations of an anion, with its vibrations, and its single points in four functionals and with spin–orbit coupling, in PySCF, 5 runs (1 to 6 atoms): 4 to 271 s each on 4 vCPUs (AMD EPYC).", "search over shapes, conformers and spins, with the learned potential OrbMol-v2 (5 atoms): 18 s on 4 vCPUs (AMD EPYC)."]}